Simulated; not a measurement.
{"series": "Core levels of the products of the adsorption of SiI4 on the metals, nitrides and oxides that meet in selective deposition", "what_changes": "the surface", "about": "These values are gathered from the members' own records, and the series may have further members that aren't given here. A pair of members is compared in the methods that have both. The methods disagree on it if two put it in opposite orders, each by more than any stated margin, and it's otherwise too close to tell if one is within that margin. Signs are counted likewise. A percentage is null where the mean size is within the margin. Agreement between methods doesn't show that they're right.", "quantities": [{"quantity": "Si 2p3/2 binding energy from the Fermi level, in eV", "methods_and_checks": ["Plane-wave PAW DFT in VASP 6.6.1, as the difference of total energies with and without a core hole, corrected on a surface for the hole's periodic images. Each functional takes the same structure, which r²SCAN+rVV10 in our DFT code relaxed, mostly from a learned potential's proposal. Each element's binding energies are tied to one measured line, so the functionals' agreement on their size shows little, and it's their changes between members that test them. The runs have a frozen core, and on our test molecules r²SCAN's 2p shifts of Al, Si, P and S were on average 6 to 7% larger than all-electron PySCF's, by up to 0.6 eV, and some metals' were off by as large a share or more. A small shift whose initial- and final-state parts nearly cancel can be off by a larger one. A member with unlike atoms of an element gives the sort that its note names. Unless the quantity names an element, that atom can be of another element from one member to the next, as the one that binds comes first. Outside metals each face has its own zero, its vacuum level, so a change of binding energy between faces includes that of their potentials, and spectra wouldn't show it as it stands. Members can differ in their site and coverage, and their own records have the known errors."], "members": [{"member": "bare Cu(111)", "note": "2p3/2 of Si in ISi, bonded to I, and to 3 Cu of the surface; its sort is unchecked against measurements", "r²SCAN": 99.36, "RPBE": 99.43, "PBEsol": 99.61}, {"member": "bare Co(0001)", "note": "2p3/2 of Si, bonded to 3 Co of the surface; its sort is unchecked against measurements", "r²SCAN": 98.91, "RPBE": 99.06, "PBEsol": 99.22}, {"member": "bare Ru(0001)", "note": "2p3/2 of Si, bonded to 3 Ru of the surface; its sort is unchecked against measurements", "r²SCAN": 98.46, "RPBE": 98.58, "PBEsol": 98.76}, {"member": "Ru(0001), with a quarter layer of O in hcp hollows (2×2)", "note": "2p3/2 of Si in ISi, bonded to I, and to O and Ru of the surface; its sort is unchecked against measurements", "r²SCAN": 100.21, "RPBE": 100.22, "PBEsol": 100.31}, {"member": "bare Mo(110)", "note": "2p3/2 of Si, bonded to 4 Mo of the surface; its sort is unchecked against measurements", "r²SCAN": 98.1, "RPBE": 98.28, "PBEsol": 98.47}, {"member": "bare W(110)", "note": "2p3/2 of Si, bonded to 4 W of the surface; its sort is unchecked against measurements", "r²SCAN": 97.99, "RPBE": 98.16, "PBEsol": 98.36}, {"member": "bare TiN(100)", "note": "2p3/2 of Si in I3Si, bonded to 3 I, and to Ti of the surface; its sort is unchecked against measurements", "r²SCAN": 101.03, "RPBE": 100.96, "PBEsol": 101.08}], "agreement": {"margin": 0.1, "all methods": {"on_each_member's_sign": {"agree": 7, "disagree": 0}, "on_each_pair's_order": {"agree": 21, "disagree": 0}}, "RPBE against r²SCAN": {"on_each_member's_sign": {"agree": 7, "disagree": 0}, "on_each_pair's_order": {"agree": 21, "disagree": 0}, "mean_difference": 0.09, "mean_absolute_difference_as_percent_of_the_mean_size": 0.1, "mean_absolute_difference_in_changes_between_members_as_percent_of_their_mean_size": 8.1}, "PBEsol against r²SCAN": {"on_each_member's_sign": {"agree": 7, "disagree": 0}, "on_each_pair's_order": {"agree": 21, "disagree": 0}, "mean_difference": 0.25, "mean_absolute_difference_as_percent_of_the_mean_size": 0.3, "mean_absolute_difference_in_changes_between_members_as_percent_of_their_mean_size": 11.0}}}, {"quantity": "shift from free SiI4's Si bonded to 4 I, in eV", "methods_and_checks": ["Plane-wave PAW DFT in VASP 6.6.1, as the difference of total energies with and without a core hole, corrected on a surface for the hole's periodic images. Each functional takes the same structure, which r²SCAN+rVV10 in our DFT code relaxed, mostly from a learned potential's proposal. Each element's binding energies are tied to one measured line, so the functionals' agreement on their size shows little, and it's their changes between members that test them. The runs have a frozen core, and on our test molecules r²SCAN's 2p shifts of Al, Si, P and S were on average 6 to 7% larger than all-electron PySCF's, by up to 0.6 eV, and some metals' were off by as large a share or more. A small shift whose initial- and final-state parts nearly cancel can be off by a larger one. A member with unlike atoms of an element gives the sort that its note names. Unless the quantity names an element, that atom can be of another element from one member to the next, as the one that binds comes first. Outside metals each face has its own zero, its vacuum level, so a change of binding energy between faces includes that of their potentials, and spectra wouldn't show it as it stands. Members can differ in their site and coverage, and their own records have the known errors."], "members": [{"member": "bare Cu(111)", "note": "2p3/2 of Si in ISi, bonded to I, and to 3 Cu of the surface; counted from free SiI4's Si bonded to 4 I; its sort is unchecked against measurements", "r²SCAN": -4.58, "RPBE": -4.46, "PBEsol": -4.18}, {"member": "bare Co(0001)", "note": "2p3/2 of Si, bonded to 3 Co of the surface; counted from free SiI4's Si bonded to 4 I; its sort is unchecked against measurements", "r²SCAN": -4.87, "RPBE": -4.67, "PBEsol": -4.39}, {"member": "bare Ru(0001)", "note": "2p3/2 of Si, bonded to 3 Ru of the surface; counted from free SiI4's Si bonded to 4 I; its sort is unchecked against measurements", "r²SCAN": -5.29, "RPBE": -5.06, "PBEsol": -4.77}, {"member": "Ru(0001), with a quarter layer of O in hcp hollows (2×2)", "note": "2p3/2 of Si in ISi, bonded to I, and to O and Ru of the surface; counted from free SiI4's Si bonded to 4 I; its sort is unchecked against measurements", "r²SCAN": -3.37, "RPBE": -3.27, "PBEsol": -3.09}, {"member": "bare Mo(110)", "note": "2p3/2 of Si, bonded to 4 Mo of the surface; counted from free SiI4's Si bonded to 4 I; its sort is unchecked against measurements", "r²SCAN": -6.06, "RPBE": -5.79, "PBEsol": -5.5}, {"member": "bare W(110)", "note": "2p3/2 of Si, bonded to 4 W of the surface; counted from free SiI4's Si bonded to 4 I; its sort is unchecked against measurements", "r²SCAN": -5.88, "RPBE": -5.66, "PBEsol": -5.43}, {"member": "bare TiN(100)", "note": "2p3/2 of Si in I3Si, bonded to 3 I, and to Ti of the surface; counted from free SiI4's Si bonded to 4 I; its sort is unchecked against measurements", "r²SCAN": -5.06, "RPBE": -4.92, "PBEsol": -4.73}, {"member": "hydroxylated monoclinic HfO₂(-111), with 2.3 terminal OH and 2.3 bridging OH per nm²", "note": "2p3/2 of Si in I3Si, bonded to 3 I, and to O of the surface; counted from free SiI4's Si bonded to 4 I; its sort is unchecked against measurements", "r²SCAN": -0.99, "HSE06": -0.97, "PBEsol": -1.07}], "agreement": {"margin": 0.1, "all methods": {"on_each_member's_sign": {"agree": 8, "disagree": 0}, "on_each_pair's_order": {"agree": 26, "disagree": 0, "too_close_to_tell": 2}}, "PBEsol against r²SCAN": {"on_each_member's_sign": {"agree": 8, "disagree": 0}, "on_each_pair's_order": {"agree": 26, "disagree": 0, "too_close_to_tell": 2}, "mean_difference": 0.368, "mean_absolute_difference_as_percent_of_the_mean_size": 8.6, "mean_absolute_difference_in_changes_between_members_as_percent_of_their_mean_size": 12.3}, "RPBE against r²SCAN": {"on_each_member's_sign": {"agree": 7, "disagree": 0}, "on_each_pair's_order": {"agree": 21, "disagree": 0}, "mean_difference": 0.183, "mean_absolute_difference_as_percent_of_the_mean_size": 3.6, "mean_absolute_difference_in_changes_between_members_as_percent_of_their_mean_size": 7.3}}}, {"quantity": "I 3d5/2 binding energy from the Fermi level, in eV", "methods_and_checks": ["Plane-wave PAW DFT in VASP 6.6.1, as the difference of total energies with and without a core hole, corrected on a surface for the hole's periodic images. Each functional takes the same structure, which r²SCAN+rVV10 in our DFT code relaxed, mostly from a learned potential's proposal. Each element's binding energies are tied to one measured line, so the functionals' agreement on their size shows little, and it's their changes between members that test them. The runs have a frozen core, and on our test molecules r²SCAN's 2p shifts of Al, Si, P and S were on average 6 to 7% larger than all-electron PySCF's, by up to 0.6 eV, and some metals' were off by as large a share or more. A small shift whose initial- and final-state parts nearly cancel can be off by a larger one. A member with unlike atoms of an element gives the sort that its note names. Unless the quantity names an element, that atom can be of another element from one member to the next, as the one that binds comes first. Outside metals each face has its own zero, its vacuum level, so a change of binding energy between faces includes that of their potentials, and spectra wouldn't show it as it stands. Members can differ in their site and coverage, and their own records have the known errors."], "members": [{"member": "bare Cu(111)", "note": "3d5/2 of I, bonded to 3 Cu of the surface; its sort is unchecked against measurements", "r²SCAN": 619.33, "RPBE": 619.41, "PBEsol": 619.38}, {"member": "bare Co(0001)", "note": "3d5/2 of I, bonded to 3 Co of the surface; its sort is unchecked against measurements", "r²SCAN": 619.48, "RPBE": 619.53, "PBEsol": 619.53}, {"member": "bare Ru(0001)", "note": "3d5/2 of I, bonded to 3 Ru of the surface; its sort is unchecked against measurements", "r²SCAN": 619.87, "RPBE": 619.94, "PBEsol": 619.95}, {"member": "Ru(0001), with a quarter layer of O in hcp hollows (2×2)", "note": "3d5/2 of I, bonded to 3 Ru of the surface; its sort is unchecked against measurements", "r²SCAN": 619.67, "RPBE": 619.76, "PBEsol": 619.78}, {"member": "bare Mo(110)", "note": "3d5/2 of I, bonded to 3 Mo of the surface; its sort is unchecked against measurements", "r²SCAN": 620.05, "RPBE": 620.11, "PBEsol": 620.12}, {"member": "bare W(110)", "note": "3d5/2 of I, bonded to 3 W of the surface; its sort is unchecked against measurements", "r²SCAN": 620.1, "RPBE": 620.17, "PBEsol": 620.17}, {"member": "bare TiN(100)", "note": "3d5/2 of I, bonded to Ti of the surface; its sort is unchecked against measurements", "r²SCAN": 618.94, "RPBE": 618.97, "PBEsol": 618.92}], "agreement": {"margin": 0.1, "all methods": {"on_each_member's_sign": {"agree": 7, "disagree": 0}, "on_each_pair's_order": {"agree": 20, "disagree": 0, "too_close_to_tell": 1}}, "RPBE against r²SCAN": {"on_each_member's_sign": {"agree": 7, "disagree": 0}, "on_each_pair's_order": {"agree": 20, "disagree": 0, "too_close_to_tell": 1}, "mean_difference": 0.0643, "mean_absolute_difference_as_percent_of_the_mean_size": 0.0, "mean_absolute_difference_in_changes_between_members_as_percent_of_their_mean_size": 4.7}, "PBEsol against r²SCAN": {"on_each_member's_sign": {"agree": 7, "disagree": 0}, "on_each_pair's_order": {"agree": 20, "disagree": 0, "too_close_to_tell": 1}, "mean_difference": 0.0586, "mean_absolute_difference_as_percent_of_the_mean_size": 0.0, "mean_absolute_difference_in_changes_between_members_as_percent_of_their_mean_size": 8.9}}}, {"quantity": "shift from free SiI4's I bonded to Si, in eV", "methods_and_checks": ["Plane-wave PAW DFT in VASP 6.6.1, as the difference of total energies with and without a core hole, corrected on a surface for the hole's periodic images. Each functional takes the same structure, which r²SCAN+rVV10 in our DFT code relaxed, mostly from a learned potential's proposal. Each element's binding energies are tied to one measured line, so the functionals' agreement on their size shows little, and it's their changes between members that test them. The runs have a frozen core, and on our test molecules r²SCAN's 2p shifts of Al, Si, P and S were on average 6 to 7% larger than all-electron PySCF's, by up to 0.6 eV, and some metals' were off by as large a share or more. A small shift whose initial- and final-state parts nearly cancel can be off by a larger one. A member with unlike atoms of an element gives the sort that its note names. Unless the quantity names an element, that atom can be of another element from one member to the next, as the one that binds comes first. Outside metals each face has its own zero, its vacuum level, so a change of binding energy between faces includes that of their potentials, and spectra wouldn't show it as it stands. Members can differ in their site and coverage, and their own records have the known errors."], "members": [{"member": "bare Cu(111)", "note": "3d5/2 of I, bonded to 3 Cu of the surface; counted from free SiI4's I bonded to Si; its sort is unchecked against measurements", "r²SCAN": -2.34, "RPBE": -2.41, "PBEsol": -2.21}, {"member": "bare Co(0001)", "note": "3d5/2 of I, bonded to 3 Co of the surface; counted from free SiI4's I bonded to Si; its sort is unchecked against measurements", "r²SCAN": -2.02, "RPBE": -2.11, "PBEsol": -1.88}, {"member": "bare Ru(0001)", "note": "3d5/2 of I, bonded to 3 Ru of the surface; counted from free SiI4's I bonded to Si; its sort is unchecked against measurements", "r²SCAN": -1.6, "RPBE": -1.62, "PBEsol": -1.38}, {"member": "Ru(0001), with a quarter layer of O in hcp hollows (2×2)", "note": "3d5/2 of I, bonded to 3 Ru of the surface; counted from free SiI4's I bonded to Si; its sort is unchecked against measurements", "r²SCAN": -1.64, "RPBE": -1.64, "PBEsol": -1.42}, {"member": "bare Mo(110)", "note": "3d5/2 of I, bonded to 3 Mo of the surface; counted from free SiI4's I bonded to Si; its sort is unchecked against measurements", "r²SCAN": -1.83, "RPBE": -1.87, "PBEsol": -1.66}, {"member": "bare W(110)", "note": "3d5/2 of I, bonded to 3 W of the surface; counted from free SiI4's I bonded to Si; its sort is unchecked against measurements", "r²SCAN": -1.5, "RPBE": -1.57, "PBEsol": -1.43}, {"member": "bare TiN(100)", "note": "3d5/2 of I, bonded to Ti of the surface; counted from free SiI4's I bonded to Si; its sort is unchecked against measurements", "r²SCAN": -4.87, "RPBE": -4.83, "PBEsol": -4.69}, {"member": "hydroxylated monoclinic HfO₂(-111), with 2.3 terminal OH and 2.3 bridging OH per nm²", "note": "3d5/2 of I, bonded to Hf of the surface; counted from free SiI4's I bonded to Si; its sort is unchecked against measurements", "r²SCAN": -2.91, "HSE06": -2.91, "PBEsol": -2.8}], "agreement": {"margin": 0.1, "all methods": {"on_each_member's_sign": {"agree": 8, "disagree": 0}, "on_each_pair's_order": {"agree": 25, "disagree": 0, "too_close_to_tell": 3}}, "PBEsol against r²SCAN": {"on_each_member's_sign": {"agree": 8, "disagree": 0}, "on_each_pair's_order": {"agree": 25, "disagree": 0, "too_close_to_tell": 3}, "mean_difference": 0.155, "mean_absolute_difference_as_percent_of_the_mean_size": 6.6, "mean_absolute_difference_in_changes_between_members_as_percent_of_their_mean_size": 5.5}, "RPBE against r²SCAN": {"on_each_member's_sign": {"agree": 7, "disagree": 0}, "on_each_pair's_order": {"agree": 18, "disagree": 0, "too_close_to_tell": 3}, "mean_difference": -0.0357, "mean_absolute_difference_as_percent_of_the_mean_size": 2.1, "mean_absolute_difference_in_changes_between_members_as_percent_of_their_mean_size": 4.8}}}, {"quantity": "shift from the substrate's own line, of a surface atom that the species has changed, in eV", "methods_and_checks": ["Plane-wave PAW DFT in VASP 6.6.1, as the difference of total energies with and without a core hole, corrected on a surface for the hole's periodic images. Each functional takes the same structure, which r²SCAN+rVV10 in our DFT code relaxed, mostly from a learned potential's proposal. Each element's binding energies are tied to one measured line, so the functionals' agreement on their size shows little, and it's their changes between members that test them. The runs have a frozen core, and on our test molecules r²SCAN's 2p shifts of Al, Si, P and S were on average 6 to 7% larger than all-electron PySCF's, by up to 0.6 eV, and some metals' were off by as large a share or more. A small shift whose initial- and final-state parts nearly cancel can be off by a larger one. A member with unlike atoms of an element gives the sort that its note names. Unless the quantity names an element, that atom can be of another element from one member to the next, as the one that binds comes first. Outside metals each face has its own zero, its vacuum level, so a change of binding energy between faces includes that of their potentials, and spectra wouldn't show it as it stands. Members can differ in their site and coverage, and their own records have the known errors."], "members": [{"member": "bare Cu(111)", "note": "2p3/2 of surface Cu bonded to 9 Cu, and to Si of the species; its sort is unchecked against measurements", "r²SCAN": 0.28, "RPBE": 0.29, "PBEsol": 0.28}, {"member": "bare Co(0001)", "note": "2p3/2 of surface Co bonded to 9 Co, and to Si of the species; its own record has a doubt; its sort is unchecked against measurements", "r²SCAN": -0.05, "RPBE": -0.11, "PBEsol": -0.13}, {"member": "bare Ru(0001)", "note": "3d5/2 of surface Ru bonded to 9 Ru, and to Si of the species; its sort is unchecked against measurements", "r²SCAN": -0.47, "RPBE": -0.45, "PBEsol": -0.45}, {"member": "Ru(0001), with a quarter layer of O in hcp hollows (2×2)", "note": "3d5/2 of surface Ru bonded to 9 Ru, and to Si of the species; its sort is unchecked against measurements", "r²SCAN": -0.23, "RPBE": -0.22, "PBEsol": -0.24}, {"member": "bare Mo(110)", "note": "3d5/2 of surface Mo bonded to 10 Mo, and to Si and I of the species; its sort is unchecked against measurements", "r²SCAN": -0.13, "RPBE": -0.15, "PBEsol": -0.15}, {"member": "bare W(110)", "note": "4f7/2 of surface W bonded to 10 W, and to Si of the species; the mean of 1 at -0.39 and 1 at -0.13 in r²SCAN; its sort is unchecked against measurements", "r²SCAN": -0.26, "RPBE": -0.26, "PBEsol": -0.25}, {"member": "bare TiN(100)", "note": "2p3/2 of surface Ti bonded to 5 N, and to Si of the species; its sort is unchecked against measurements", "r²SCAN": 0.01, "RPBE": -0.03, "PBEsol": -0.05}, {"member": "hydroxylated monoclinic HfO₂(-111), with 2.3 terminal OH and 2.3 bridging OH per nm²", "note": "4f7/2 of surface Hf bonded to 6 O, and to I of the species; its sort is unchecked against measurements", "r²SCAN": -0.02, "HSE06": -0.01, "PBEsol": -0.02}], "agreement": {"margin": 0.1, "all methods": {"on_each_member's_sign": {"agree": 5, "disagree": 0, "too_close_to_tell": 3}, "on_each_pair's_order": {"agree": 20, "disagree": 0, "too_close_to_tell": 8}}, "PBEsol against r²SCAN": {"on_each_member's_sign": {"agree": 5, "disagree": 0, "too_close_to_tell": 3}, "on_each_pair's_order": {"agree": 20, "disagree": 0, "too_close_to_tell": 8}, "mean_difference": -0.0175, "mean_absolute_difference_as_percent_of_the_mean_size": 13.8, "mean_absolute_difference_in_changes_between_members_as_percent_of_their_mean_size": 15.3}, "RPBE against r²SCAN": {"on_each_member's_sign": {"agree": 5, "disagree": 0, "too_close_to_tell": 2}, "on_each_pair's_order": {"agree": 17, "disagree": 0, "too_close_to_tell": 4}, "mean_difference": -0.0114, "mean_absolute_difference_as_percent_of_the_mean_size": 11.2, "mean_absolute_difference_in_changes_between_members_as_percent_of_their_mean_size": 12.5}}}]}